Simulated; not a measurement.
{"formula": "KBi2CuS4", "space_group": "Cmc2_1", "property": "piezoelectric response", "method": {"name": "r²SCAN, from the Berry phases and stresses of strained cells, the Born charges and the vibrations at Γ, at 0 K", "program": "dft", "known_error": "In our tests of r²SCAN on three crystals like wurtzite, d₃₃ was 2 to 20% from the measured one, and a soft crystal's coefficients, or those whose electrons' and atoms' parts largely cancel, can be much further off."}, "notes": ["The coefficients are the independent ones of one domain, in Voigt's notation, with x along a and y in the plane of a and b. e is for a held strain, and d for a free crystal. Both change sign in the inverted crystal.", "The remaining notes are on the crystal's structure and ground state.", "The ground state's two gaps alone don't show whether spin–orbit coupling has inverted the bands.", "r²SCAN puts Cu's and Ag's filled d levels too high, so such a compound's gap is typically 0.6 to 1.1 eV too narrow, and can close.", "With spin–orbit coupling a gap in r²SCAN is usually too narrow, unless the bands are inverted, so it needn't be nearer the real one than the gap without."], "caution": "Some of these results are doubtful; see the notes after them.", "values": {"largest_longitudinal_e_C_per_m2": 2.1, "largest_longitudinal_d_pC_per_N": 48.7, "largest_shear_d_pC_per_N": 36.0, "size_of_hydrostatic_d_pC_per_N": 61.7, "largest_longitudinal_g_mV_m_per_N": 115, "largest_thickness_coupling_k2_percent": 27.3, "largest_shear_thickness_coupling_k2_percent": 4.2, "largest_clamped_film_e31f_C_per_m2": 0.91, "largest_harvesting_figure_GPa": 2.6, "e_C_per_m2": {"e15": 0.35, "e24": 0.03, "e31": 0.8, "e32": 1.39, "e33": 2.1}, "d_pC_per_N": {"d15": 20.5, "d24": 2.0, "d31": -2.0, "d32": 15.0, "d33": 48.7}, "elastic_constants_GPa": {"C11": 98.2, "C12": 24.6, "C13": 12.8, "C22": 48.3, "C23": 14.6, "C33": 39.2, "C44": 16.8, "C55": 17.3, "C66": 26.4}}, "structure": {"cell": {"a": 4.022, "b": 13.821, "c": 14.33}, "sites": [["K", "4a", 0, 0.1112, 0], ["Bi", "4a", 0, 0.3493, 0.2098], ["Bi", "4a", 0, 0.3817, 0.827], ["Cu", "4a", 0, 0.1486, 0.5262], ["S", "4a", 0, 0.0158, 0.78], ["S", "4a", 0, 0.2546, 0.373], ["S", "4a", 0, 0.2671, 0.6431], ["S", "4a", 0, 0.4289, 0.0065]], "relaxed_in": "r²SCAN", "starting_structure": "a measured one from the Crystallography Open Database"}, "ground_state": {"method": "r²SCAN", "program": "dft", "energy_above_hull_meV_per_atom": 1, "magnetic_order": "none"}, "notes_on_the_results": {"notes": ["The longitudinal e is largest in size along c, at +2.10 C/m². Of that, −0.13 comes from the electrons with the atoms held, and +2.23 from the atoms' shifts, to which the vibration at 146 cm⁻¹ (74% S and 21% Cu, by kinetic energy) gives +1.22.", "A plate's most nearly longitudinal thickness vibration has a coupling k² of up to 27.3%, with the plate's normal along c. Along it, the static permittivity with the cell held is 33.9, and the stiffness against stretching is 39 GPa. A shear thickness vibration's k² is up to 4.2%, with the normal along (x, y, z) = (0.54, 0.00, 0.84). Its motion is along (x, y, z) = (−0.64, 0.00, 0.77), with an e of 0.88 C/m² in size and a stiffness at zero field of 22.7 GPa. The static permittivity along that normal is 88.1.", "In a film that its substrate holds in the plane, the transverse coefficient e₃₁,f, which is the charge on its faces for a stretch in the plane, is up to 0.91 C/m² in size, with the film's normal along (x, y, z) = (0.00, 0.68, 0.74). With that normal, e₃₁,f is +0.91 C/m² for a stretch along (x, y, z) = (0.00, 0.74, −0.68), against +0.17 for one across that. Of the +0.91, +0.04 comes from the electrons with the atoms held, and +0.87 from the atoms' shifts. The harvesting figure e₃₁,f²/ε is up to 2.6 GPa, with the normal along (x, y, z) = (0.00, 0.72, 0.69), where e₃₁,f is 0.90 C/m² in size and the film's relative permittivity is 36.1.", "In size, the largest longitudinal d is 48.7 pC/N, along c. The largest voltage coefficient g of a plate with electrodes on its faces, which is d over the free crystal's permittivity, both along its normal, is 115 mV m/N, along c. The largest shear coefficient of any cut is 36.0 pC/N in size, with the field along (x, y, z) = (0.67, 0.00, 0.74), and the shear in a plane that contains the field. The hydrostatic coefficient, which is the polarisation that an equal pressure on all sides gives, is 61.7 pC/N in size. For a field along the polar axis, in whichever sense gives the larger result, the least of the three principal strain coefficients is −2.0 pC/N.", "Spin–orbit coupling more than halves the gap in r²SCAN, so these values, which leave it out, may be far off."]}, "run_times": {"this_property": ["r²SCAN DFPT Γ-point phonons, permittivity and Born charges with their ground state (16 atoms, 80 k-points, 363-point k-mesh for the density and further k-points of its own for the field's response): 12 s on one H100 GPU.", "r²SCAN DFPT Γ-point phonons with their ground state (16 atoms, 240 k-points): 2.5 min on 16 vCPUs (AMD EPYC).", "r²SCAN single point with Berry-phase polarisation, 7 runs (16 atoms, 484 k-points): 32 to 61 s each on 16 vCPUs (AMD EPYC), summing to 5.2 min.", "Together these used 2.1 vCPU-hours and 12 s of an H100."]}}